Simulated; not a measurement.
{"formula": "Ca2ScGaS5", "space_group": "Cmc2_1", "property": "Seebeck coefficient against doping and temperature", "of": {"carriers": "holes"}, "method": {"name": "Boltzmann equation at a constant relaxation time, on HSE06's bands with spin–orbit coupling, as our own script fitted them to its levels and r²SCAN's", "program": "The DFT code and BoltzTraP2 26.3.1", "known_error": "In our only tests with gaps over 1 eV in r²SCAN, on three oxides and TiCoSb, whose gaps reach 2.2 eV, it fell short of all 14 measured coefficients, typically by a third. Our checks add no k-points between the lines that a note describes, so a value can occasionally be off by several times what they show, above all where many bands cross near an edge, as in a supercell."}, "notes": ["Each mass is that of one parabolic band with as many holes and the same conductivity or Seebeck coefficient.", "The values without an axis are for grains of all orientations side by side.", "While one sign of carrier conducts, the coefficient depends on how the relaxation time changes with energy, and not on its length. The second set of values has scattering in proportion to the density of states, which in doped crystals missed measurements by more, nearly always falling short, and sometimes had the wrong sign.", "The highest power factor is sought among the dopings of 10¹⁷ to 10²¹ per cm³ that give the coefficient the carriers' own sign, and leave the Fermi level within 0.5 eV of the gap.", "Doping only moves the Fermi level in the static crystal's bands, which is crude at 10²¹ per cm³. Phonon drag and polarons are left out, and whether the crystal can be so doped or so heated isn't calculated.", "The remaining notes are on the crystal's structure and ground state.", "The gap in r²SCAN is typically 20 to 30% too narrow, by our tests."], "values": {"net_doping_per_cm3": [1e+18, 1e+19, 1e+20, 1e+21], "seebeck_coefficient_microvolt_per_K": {"300 K": [501, 310, 161, 62], "600 K": [648, 451, 265, 114], "900 K": [720, 522, 328, 155]}, "seebeck_coefficient_with_scattering_by_density_of_states_microvolt_per_K": {"300 K": [405, 211, 58, 15], "600 K": [532, 336, 154, 50], "900 K": [614, 416, 226, 83]}, "seebeck_coefficient_by_axis_microvolt_per_K": {"a": {"300 K": [531, 339, 180, 85], "600 K": [682, 485, 297, 140], "900 K": [754, 556, 361, 182]}, "b": {"300 K": [534, 342, 181, 43], "600 K": [648, 451, 258, 83], "900 K": [696, 498, 302, 114]}, "c": {"300 K": [459, 267, 121, null], "600 K": [601, 405, 223, null], "900 K": [null, null, null, null]}}, "conductivity_over_relaxation_time_1e18_per_ohm_m_s": {"300 K": [0.025, 0.24, 2.0, 13], "600 K": [0.017, 0.17, 1.6, 12], "900 K": [0.013, 0.13, 1.3, 11]}, "conductivity_over_relaxation_time_by_axis_1e18_per_ohm_m_s": {"a": {"300 K": [0.023, 0.23, 2.1, 18], "600 K": [0.02, 0.2, 2.0, 18], "900 K": [0.019, 0.19, 1.8, 18]}, "b": {"300 K": [0.02, 0.2, 2.0, 13], "600 K": [0.016, 0.16, 1.5, 11], "900 K": [0.012, 0.12, 1.1, 8.6]}, "c": {"300 K": [0.032, 0.3, 1.9, null], "600 K": [0.015, 0.15, 1.3, null], "900 K": [null, null, null, null]}}, "fermi_level_below_the_valence_band_top_eV": {"300 K": [-0.08, -0.02, 0.06, 0.19], "600 K": [-0.25, -0.13, 0.0, 0.17], "900 K": [-0.44, -0.26, -0.08, 0.14]}, "conductivity_mass_in_electron_masses": {"300 K": [1.1, 1.2, 1.4, 2.1], "600 K": [1.7, 1.7, 1.8, 2.4], "900 K": [2.1, 2.1, 2.2, 2.6]}, "seebeck_mass_in_electron_masses": {"300 K": [1.1, 1.1, 1.5, 2.1], "600 K": [1.7, 1.7, 1.8, 2.1], "900 K": [1.9, 1.9, 2.0, 2.1]}, "highest_power_factor_over_relaxation_time_1e10_W_per_m_K2_s": {"300 K": 6.4, "600 K": 16, "900 K": 26}, "doping_at_that_power_factor_per_cm3": {"300 K": 3e+20, "600 K": 6e+20, "900 K": 1e+21}, "seebeck_coefficient_at_that_power_factor_microvolt_per_K": {"300 K": 108, "600 K": 145, "900 K": 157}, "gap_of_these_bands_eV": 2.75}, "structure": {"cell": {"a": 3.762, "b": 16.899, "c": 11.946}, "sites": [["Ca", "4a", 0, 0.1141, 0], ["Ca", "4a", 0, 0.1299, 0.3563], ["Sc", "4a", 0, 0.2108, 0.6486], ["Ga", "4a", 0, 0.4425, 0.2409], ["S", "4a", 0, 0.0482, 0.6309], ["S", "4a", 0, 0.289, 0.0045], ["S", "4a", 0, 0.3119, 0.3007], ["S", "4a", 0, 0.3567, 0.6725], ["S", "4a", 0, 0.497, 0.9045]], "relaxed_in": "r²SCAN", "starting_structure": "a calculated one from the Alexandria database"}, "ground_state": {"method": "r²SCAN", "program": "dft", "energy_above_hull_meV_per_atom": 31, "magnetic_order": "none"}, "notes_on_the_results": {"notes": ["The bands are r²SCAN's, corrected by a fit to HSE06's own levels at 36 k-points. Near the edges the fit misses a point that is left out of it by about 4 meV, on average.", "The bands have a gap of 2.75 eV, against a gap of 2.11 eV in r²SCAN with spin–orbit coupling.", "Within 0.3 eV of their top, the valence bands have maxima at Γ (one valley), at Γ (one valley, 0.07 eV lower), at the zone-boundary point k = (0, 0, 0.5) (one valley, in one spin–orbit branch, 0.15 eV lower) and at Γ (one valley, 0.18 eV lower). Here k is in the reciprocal axes of the conventional cell. Valleys with a barrier of under 15 meV between them count as one. Where the coupling parts the spins, a valley that is named for a point may lie beside it. Where two bands cross, the interpolation can make the crossing look like a valley.", "The sums count the calculated bands' states within 1.2 eV of the band edges, with BoltzTraP2's limit on the Fermi function's argument (fd._FD_XMAX) set to 60. For the second set, our script finds the mean squared velocity at each energy in bins of 0.005 meV, on up to eight randomly shifted k-meshes.", "BoltzTraP2 interpolated the bands from 248 k-points that symmetry leaves distinct, and misses further points near the edges by about 1 meV. The crystal's lattice planes lie up to 11.9 Å apart, so each k-point near a band edge was put on a line of 12 across the zone, at right angles to those planes. As a check, the sums were repeated with lines of half as many, and with a Fourier series that is smoother from one line to the next, each time with other random shifts. That changes the given tables of Seebeck coefficients and conductivities by 5% or less, with a coefficient's size taken as at least 86 μV/K and at most 500. Any that it changes by over 5%, or doesn't give, is null, as is an axis's coefficient wherever its conductivity is. So is any mass or power factor that rests on one, or itself changes by over 10%, or whose best doping isn't settled."]}, "run_times": {"this_property": ["r²SCAN+SOC single point with band energies, 5 runs (18 atoms, 24 k-points): from 12 s (bands at 5 k-points) to 2.2 min (bands at 72 k-points) on 16 vCPUs, summing to 4.6 min.", "Gaussian-process model of a hybrid's correction to the bands, 3 runs: 1 to 2 s each on 4 vCPUs (Intel Xeon), summing to 4 s.", "HSE06+SOC single point with band energies, 2 runs (18 atoms, 10 k-points, light settings): 2.8 min (bands at 12 k-points) and 4.5 min (bands at 18 k-points) on 16 vCPUs (AMD EPYC).", "r²SCAN+SOC single point with band energies, 2 runs (18 atoms, 24 k-points): 2.7 min (bands at 73 k-points) and 3.5 min (bands at 74 k-points) on 16 vCPUs (Intel Xeon).", "BoltzTraP2, band interpolation and Boltzmann transport, 3 runs (18 atoms, 32 bands): from 31 s (248 irreducible k-points) to 50 s (174 irreducible k-points) on 4 vCPUs (AMD EPYC), summing to 2.1 min.", "BoltzTraP2, band interpolation and search for valleys (18 atoms, 32 bands, 107 irreducible k-points): 6 s on 4 vCPUs (AMD EPYC).", "Together these used 5.0 vCPU-hours."]}}